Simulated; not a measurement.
{"material": "GaN with In on 16.7% of the cation sites, as a (0001) film at -3% biaxial strain", "series": ["GaN with 8 X on cation sites, in a cell of 48 formula units, as a film at -3% strain: the element X changes", "GaN with n In on cation sites, in a cell of 48 formula units, as a film at -3% strain: the number n changes", "GaN with 8 In on cation sites, in a cell of 48 formula units, as a film: the strain changes"], "method": "Plane-wave PAW DFT in our DFT code, with static nuclei, in a neutral periodic cell of 48 formula units, Ga40In8N48. Structures were searched with the learned potential PET-MAD, which also proposed the steps, and relaxed on r²SCAN+rVV10's forces at the k-point (¼, ¼, ¼). Values in r²SCAN, PBEsol and LDA are each relaxed again in that functional, on its own lattice, and HSE06's are single points on the r²SCAN+rVV10 structures. Energies, gaps and charges are taken on four k-points that include Γ, after a search for lower electronic states, which also tries spin in the main method, and in the others if the gap is narrow. A gap is between the last filled and the first empty level there, a defect's included. The smooth cutoff is centred at 570 eV, or 510 eV in HSE06. The film is a bulk cell with no surfaces, whose plane is held at this strain from the same composition's stress-free wurtzite phase (positive is tensile). Its height is free. The cations are in one fixed quasi-random arrangement. Coordinations are Hoppe's effective ones, with their weighted bond lengths. The dopants' and vacancies' sites aren't searched again in the reversed state, so it can differ in energy. Uniform reversal is a climbing elastic band on which the columns of atoms along c are held in step. The atoms are otherwise free. A barrier is its top over the starting state. That top wasn't tested for a second unstable direction, so a lower way may lie beside it. The polarisation is half the charge that a reversal moves along c, by Berry phases. Those phases, and the images' and the reversed state's energies, are at (¼, ¼, ¼). The steepest slope is the field along c at which the band's own path would run downhill throughout. Nothing is relaxed in a field, so it only estimates the intrinsic coercive field. Real films switch by nuclei and moving walls, at lower fields. The free path holds no atoms, and its barrier depends on the cell's size. It was searched with PET-MAD, on which its way between the saddles rests. The other methods have only the saddle that is highest in the main one.", "known_errors": ["The checks against measurements give mean differences, for r²SCAN+rVV10 unless another method is named. Our marks were set beforehand. A value's is in brackets, and changes between compositions or stresses have to be within 50% of their size, with 80% going the right way.", "The polarisation, against the remanent one of AlScN, AlBN, AlYN, AlGdN, GaScN and ZnMgO films: 7% off on 15 values (mark 10%); the changes are 37% off; 6 of 6 go the right way. This met our marks.", "The steepest slope of a uniform reversal's energy against its polarisation, in stress-free cells, against alloy films' coercive fields: 4.0 times as large on 9 values (mark 50%). This missed our marks. In clamped AlScN it's 6 times. Films switch by nuclei and moving walls.", "That slope's relative changes, against those of coercive fields: the changes are 39% off; 12 of 14 go the right way. This met our marks.", "Barriers have no measured values. Other dopants weren't checked, nor the effects of vacancies.", "VASP's r²SCAN+rVV10 differs by 1% on 6 barriers (of 228 meV per formula unit on average).", "In undoped crystals, on 24 barriers (of 409 meV per formula unit on average), the differences from the RPA are 3% for r²SCAN+rVV10, 4% for r²SCAN, 8% for PBEsol, 4% for LDA and 2% for HSE06.", "The free path is searched twice, the second time harder, and the lower sound one is kept. ", "Our DFT code warns that the Berry phases' mesh is coarse, but 2×2×4 k-points changed 7 polarisations by 0.2% at most.", "Another quasi-random arrangement of the dopants changed 12 uniform barriers by 4% on average, and 19 meV per formula unit at most."], "starting_state": {"r²SCAN+rVV10": {"a_A": 3.139, "c_A": 5.348, "c_over_a": 1.704, "mean_u": 0.3685, "least_and_most_buckling_of_a_column_A": [0.56, 0.77], "volume_per_cation_site_A3": 22.82, "by_element": {"Ga": {"coordination": 4.0, "bond_A": 1.924, "bader_charge_e": 1.67}, "In": {"coordination": 4.0, "bond_A": 2.092, "bader_charge_e": 1.58}, "N": {"coordination": 3.9, "bond_A": 1.942, "bader_charge_e": -1.66}}, "mean_stress_in_the_plane_GPa": -13.6}, "gap_eV": {"r²SCAN+rVV10": 1.8, "HSE06": 2.68}}, "uniform_reversal": {"by the layered hexagonal structure": {"motion": "Each buckled layer flattens, and buckles the other way.", "barrier_meV_per_formula_unit": {"r²SCAN+rVV10": 666.6, "r²SCAN": 638.9, "PBEsol": 627.8, "LDA": 666.6, "HSE06": 644.0}, "polarisation_uC_per_cm2": {"r²SCAN+rVV10": 142.1, "r²SCAN": 141.0, "PBEsol": 141.6, "LDA": 144.8}, "reversed_state's_energy_meV_per_formula_unit": {"r²SCAN+rVV10": 0.3, "r²SCAN": 0.2, "PBEsol": 0.2, "LDA": 0.2}, "no_field": "In r²SCAN+rVV10, r²SCAN, PBEsol and LDA the band takes another way, or is too irregular for one.", "r²SCAN+rVV10": {"anions'_mean_travel_against_the_cations_A": 1.406, "effective_charge_of_an_anion_over_that_travel_e": -2.88, "images": {"charge_switched_uC_per_cm2": [0.0, -0.2, 0.0, 1.8, 7.2, 18.5, 34.8, 53.3, 71.6, 88.9, 105.8, 122.2, 135.6, 150.5, 169.0, 186.9, 203.5, 220.1, 237.4, 254.4, 269.4, 279.5, 283.6, 284.2, 284.1], "energy_meV_per_formula_unit": [0.0, 6.4, 24.0, 55.2, 106.1, 200.2, 328.5, 454.5, 553.4, 618.5, 653.6, 665.6, 667.6, 665.6, 661.2, 640.4, 593.9, 520.0, 416.8, 293.0, 168.3, 77.3, 28.8, 6.5, 0.3], "largest_force_left_eV_per_A": 0.06}}, "top": {"r²SCAN+rVV10": {"a_A": 3.139, "c_A": 5.938, "c_over_a": 1.892, "mean_u": 0.493, "least_and_most_buckling_of_a_column_A": [0.03, 0.05], "volume_per_cation_site_A3": 25.34, "by_element": {"Ga": {"coordination": 3.2, "bond_A": 1.852, "bader_charge_e": 1.64}, "In": {"coordination": 3.5, "bond_A": 2.075, "bader_charge_e": 1.61}, "N": {"coordination": 3.1, "bond_A": 1.871, "bader_charge_e": -1.63}}, "mean_stress_in_the_plane_GPa": -14.8}, "gap_eV": {"r²SCAN+rVV10": 1.5, "HSE06": 2.31}}}}, "lowest_free_path_found": {"search": "PET-MAD relaxed 10 paths, towards 1 reversed state. The one that was kept, by its r²SCAN+rVV10 top, began as the route by the layered hexagonal structure, taken by single columns. It has 21 high summits in PET-MAD, of which r²SCAN+rVV10 refined 1.", "barrier_meV_per_formula_unit": {"r²SCAN+rVV10": 135.7, "r²SCAN": 127.5, "PBEsol": 126.4, "LDA": 136.0, "HSE06": 124.4}, "r²SCAN+rVV10": {"barrier_eV_per_cell": 6.51, "barrier_over_the_lowest_uniform_one": 0.2, "columns_at_the_top": {"under a fifth of the way": 7, "on their way": 1, "over four fifths of the way": 16}}, "top": {"r²SCAN+rVV10": {"a_A": 3.139, "c_A": 5.489, "c_over_a": 1.749, "mean_u": 0.5518, "least_and_most_buckling_of_a_column_A": [-0.81, 0.81], "volume_per_cation_site_A3": 23.42, "by_element": {"Ga": {"coordination": 3.9, "bond_A": 1.918, "bader_charge_e": 1.67}, "In": {"coordination": 3.9, "bond_A": 2.087, "bader_charge_e": 1.58}, "N": {"coordination": 3.8, "bond_A": 1.935, "bader_charge_e": -1.66}}, "mean_stress_in_the_plane_GPa": -14.6}, "gap_eV": {"r²SCAN+rVV10": 1.8, "HSE06": 2.68}}}, "changes": {"from": "GaN with In on 16.7% of the cation sites, as a (0001) film at 0% biaxial strain", "the barrier to uniform reversal by the layered hexagonal structure, in meV per formula unit": {"r²SCAN+rVV10": 114.3, "r²SCAN": 96.8, "PBEsol": 100.7, "LDA": 112.1, "HSE06": 92.6, "methods_agree_on_the_sign": "yes"}, "the barrier on the lowest free path found, in meV per formula unit": {"r²SCAN+rVV10": 16.0, "r²SCAN": 14.4, "PBEsol": 14.6, "LDA": 16.2, "HSE06": 12.9, "methods_agree_on_the_sign": "yes"}, "the polarisation that reverses by the layered hexagonal structure, in μC/cm²": {"r²SCAN+rVV10": 13.3, "r²SCAN": 12.9, "PBEsol": 13.0, "LDA": 13.5, "methods_agree_on_the_sign": "yes"}}, "r²SCAN+rVV10_structure_at_the_top_by_the_layered_hexagonal_structure": {"cell_A": [[9.418, 0.0, 0.0], [0.0, 10.875, 0.0], [0.0, 0.0, 11.877]], "fractional_positions": {"Ga": "0.0074 0.0272 0.9087; 0.1614 0.2685 0.9684; 0.0043 0.1663 0.2269; 0.1680 0.4284 0.2828; 0.9893 0.9728 0.4685; 0.1627 0.2351 0.4517; 0.9899 0.1613 0.6565; 0.1617 0.3946 0.7006; 0.0093 0.5180 0.0070; 0.1655 0.7626 0.9280; 0.0023 0.6993 0.2322; 0.1609 0.9325 0.1481; 0.9904 0.4955 0.4762; 0.1548 0.7381 0.4852; 0.0006 0.6502 0.7406; 0.1713 0.9201 0.7164; 0.3302 0.0246 0.9612; 0.4966 0.2630 0.0223; 0.3277 0.1744 0.2398; 0.4943 0.4280 0.2185; 0.5080 0.2319 0.4430; 0.3367 0.1501 0.6784; 0.3271 0.5125 0.9866; 0.4960 0.7566 0.9569; 0.4900 0.9296 0.1526; 0.5075 0.7346 0.4738; 0.5033 0.9161 0.7245; 0.8461 0.2706 0.9822; 0.6655 0.1624 0.2187; 0.6710 0.9724 0.4503; 0.8310 0.2357 0.4315; 0.6631 0.1638 0.6971; 0.8324 0.4011 0.7316; 0.6725 0.5110 0.0052; 0.8437 0.7596 0.9509; 0.8394 0.9348 0.1977; 0.6712 0.4810 0.4837; 0.8255 0.7343 0.5435; 0.6756 0.6564 0.7724; 0.8372 0.9104 0.7368", "In": "0.3310 0.9677 0.4064; 0.4965 0.3945 0.7824; 0.3173 0.6779 0.2241; 0.3442 0.4860 0.5059; 0.3384 0.6618 0.7303; 0.6735 0.0216 0.9498; 0.8398 0.4282 0.2320; 0.6654 0.7002 0.2190", "N": "0.9946 0.0218 0.1497; 0.1586 0.2588 0.2575; 0.9950 0.1430 0.4677; 0.1534 0.4067 0.4555; 0.0040 0.0059 0.7203; 0.1703 0.2338 0.6555; 0.9988 0.1992 0.9086; 0.1695 0.4260 0.0207; 0.0205 0.5338 0.2450; 0.1490 0.7639 0.1519; 0.9997 0.6518 0.5309; 0.1353 0.8831 0.4081; 0.0024 0.4796 0.7308; 0.1533 0.7589 0.7538; 0.0013 0.6657 0.9347; 0.1672 0.9355 0.9490; 0.3252 0.0066 0.2055; 0.4979 0.2575 0.2034; 0.3365 0.1581 0.4219; 0.5234 0.3797 0.5103; 0.3397 0.9793 0.6559; 0.4900 0.2093 0.7544; 0.3263 0.1865 0.9891; 0.4963 0.4298 0.9836; 0.3463 0.5049 0.2882; 0.4843 0.7602 0.1488; 0.3324 0.6782 0.5164; 0.5244 0.8784 0.3966; 0.3297 0.4773 0.6982; 0.5177 0.7579 0.7741; 0.3294 0.6669 0.9329; 0.4862 0.9290 0.9728; 0.6674 0.0033 0.1644; 0.8342 0.2398 0.2513; 0.6659 0.1380 0.4183; 0.8324 0.4100 0.4295; 0.6699 0.0002 0.7292; 0.8203 0.2525 0.6551; 0.6737 0.2016 0.9902; 0.8464 0.4305 0.0277; 0.6536 0.5155 0.1898; 0.8445 0.7865 0.2718; 0.6602 0.6438 0.5172; 0.8249 0.9035 0.5170; 0.6854 0.4878 0.7913; 0.8327 0.7386 0.7152; 0.6759 0.6793 0.9676; 0.8512 0.9211 0.9103"}}, "run_times": ["one route's r²SCAN+rVV10 relaxations and elastic bands in our DFT code, with starts and steps from PET-MAD (96 atoms): 2,995 s on 8 vCPUs (AMD EPYC 9755).", "a search for paths with PET-MAD, and its r²SCAN+rVV10 saddles in our DFT code, 2 runs (96 atoms): 3,133 to 3,968 s each on 16 vCPUs (Intel Xeon 6975P-C, Intel Xeon Platinum 8488C).", "r²SCAN+rVV10 single points in our DFT code, with a search for lower electronic states and Bader charges (96 atoms): 431 s on 8 vCPUs (AMD EPYC 9755).", "the phases, bands and saddle relaxed again in r²SCAN, in our DFT code, with steps from PET-MAD (96 atoms): 1,426 s on 8 vCPUs (AMD EPYC 9755).", "r²SCAN single points in our DFT code, with a search for lower electronic states (96 atoms): 102 s on 8 vCPUs (AMD EPYC 9755).", "the phases, bands and saddle relaxed again in PBEsol, in our DFT code, with steps from PET-MAD (96 atoms): 655 s on 8 vCPUs (AMD EPYC 9755).", "PBEsol single points in our DFT code, with a search for lower electronic states (96 atoms): 91 s on 8 vCPUs (AMD EPYC 9755).", "the phases, bands and saddle relaxed again in LDA, in our DFT code, with steps from PET-MAD (96 atoms): 665 s on 8 vCPUs (AMD EPYC 9755).", "LDA single points in our DFT code, with a search for lower electronic states (96 atoms): 70 s on 8 vCPUs (AMD EPYC 9755).", "HSE06 single points in our DFT code, with a search for lower electronic states (96 atoms): 30 s on one H100.", "r²SCAN+rVV10 single points in our DFT code, with a search for lower electronic states and Berry phases (96 atoms): 376 s on 8 vCPUs (AMD EPYC 9755).", "r²SCAN single points in our DFT code, with a search for lower electronic states and Berry phases (96 atoms): 471 s on 8 vCPUs (AMD EPYC 9755).", "PBEsol single points in our DFT code, with a search for lower electronic states and Berry phases (96 atoms): 379 s on 8 vCPUs (AMD EPYC 9755).", "LDA single points in our DFT code, with a search for lower electronic states and Berry phases (96 atoms): 280 s on 8 vCPUs (AMD EPYC 9755)."]}